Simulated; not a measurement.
{"formula": "Sr2NiSb2", "space_group": "C2/m", "property": "optical response and colour of a metal", "method": {"name": "r²SCAN+rVV10", "program": "dft", "known_error": "In our tests on 21 metals, its reflectance near 633 nm missed the measured one by 4 percentage points in the median, but by 19 to 28 in copper, TiN and AuAl₂, and in an earlier test by 38 in VN."}, "notes": ["The spectrum is that of independent particles, without local fields or spin–orbit coupling. The free electrons' damping isn't calculated, but taken as 0.1 eV. The transitions between bands are smeared by 0.1 eV, and their lifetimes, which would smooth peaks and dips, are left out.", "A reflectance is a flat surface's at normal incidence, and the colour is that of its mirror reflection in daylight. They and ε are means over polarisations. The film is free-standing and has that mean ε, and the sunlight is AM1.5G. The sphere is far smaller than the wavelength, and a value for a range is a mean over photon energy. The dip is the lowest clear local minimum from 390 to 750 nm, and its place is only rough.", "The lowest plasmon is taken as the first energy at which ε₁ rises through zero with an ε₂ under 2, or under 5 if that zero is sharp. The strongest peak of energy loss can lie far higher. Over 8 eV ε₁ often grazes zero, so the plasmon can be many eV wide, and another zero could have counted. Its energy hasn't been tested against measurement."], "structure": {"cell": {"a": 12.069, "b": 4.307, "c": 11.783, "beta": 109.97}, "sites": [["Sr", "4i", 0.0839, 0, 0.3975], ["Sr", "4i", 0.3115, 0, 0.8645], ["Ni", "4i", 0.425, 0, 0.1866], ["Sb", "4i", 0.0488, 0, 0.9017], ["Sb", "4i", 0.3448, 0, 0.3531]], "relaxed_in": "r²SCAN+rVV10", "starting_structure": "a calculated one from the Alexandria database"}, "values": {"unscreened_plasma_energy_of_free_electrons_eV": 2.29, "least_unscreened_plasma_energy_over_polarisations_eV": 0.94, "polarisation_of_plasmon_and_onset": "in the direction in which the crystal conducts best", "lowest_plasmon_eV": 12.67, "interband_onset_eV": null, "reflectance_percent": {"450 nm": 31, "550 nm": 41, "633 nm": 42, "650 nm": 42}, "permittivity_at_633_nm": {"ε1": 3.6, "ε2": 12}, "dip_in_reflectance": {"wavelength_nm": 430, "reflectance_percent": 29}, "interband_ε2": {"0.5 eV": 12, "0.75 eV": 7.3, "1 eV": 5.0, "1.25 eV": 12, "1.5 eV": 14, "2 eV": 12, "3 eV": 7.0, "5 eV": 7.0}, "colour_CIELAB": {"L*": 70, "a*": -1, "b*": 12, "C*": 12}, "sunlight_absorbed_by_an_opaque_piece_percent": 60, "daylight_through_a_10_nm_film_percent": 41, "width_of_hyperbolic_range_eV": 0.29, "absorption_of_a_small_sphere_in_water_um2_per_um3": {"400 to 700 nm": 19, "700 to 1350 nm": 6.4}, "mean_interband_ε2_from_800_to_2500_nm": 9.3}, "ground_state": {"method": "r²SCAN+rVV10", "program": "dft", "energy_above_hull_meV_per_atom": 76, "magnetic_order": "none"}, "notes_on_the_results": {"notes": ["The free electrons' plasma energy is 2.29 eV (3.4 along b, 1.7 at 12° from a and 0.9 at 32° from c). The plasmon is given for light polarised in the direction in which the crystal conducts best. That polarisation's ε₁ first rises through zero at 1.22 eV, but with an ε₂ of 7.1 that is too damped to count as a plasmon. The lowest zero that is sharp, or has little loss, is the plasmon at 12.67 eV.", "Up to 8 eV, the mean ε₂ of the transitions between bands has local peaks of 15 at 1.6 eV and 8.4 at 3.4 eV. For light polarised in the direction in which the crystal conducts best, the ε₂ of the transitions between bands is already over 1 at 0.3 eV, the lowest energy that is looked at, so no onset is given. A clear window, in which it stays under 1 just above the plasmon, is looked for only where the plasmon lies under 5 eV.", "At 633 nm, by axis, ε is −2.0 + 19i at 17° from c, 2.7 + 10i along b and 10 + 8.2i at 37° from a. Depending on the polarisation, the reflectance runs from 35 to 55%, a contrast of 20 points.", "The absorption of a small sphere of it in water has no strong, clear peak between 0.5 and 5 eV, but rises to 58 μm² per μm³ by 5 eV. The sphere's plasmon needs ε₁ near −3.5 and a small ε₂.", "From 0.62 eV to 0.91 eV the crystal is hyperbolic: ε₁ is negative for one polarisation and positive for another, and in both larger in size than ε₂. The loss matters least at 0.65 eV, where ε is −24 + 19i along b and 7.0 + 5.5i nearly perpendicular to the bc plane. Its lower end is set by the positive ε₁, and just beyond it ε is 6.3 + 6.5i at 6° from a. Its upper end is set by the negative ε₁, and just beyond it ε is −9.4 + 9.6i along b."]}, "run_times": {"this_property": ["r²SCAN+rVV10 single point with independent-particle optics (10 atoms, 240 k-points, 178 bands, k·p interpolation between the k-points): 38 s on 16 vCPUs (AMD EPYC)."]}}